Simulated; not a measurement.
{"formula": "FeNiPt", "space_group": "Cm", "property": "electric field gradients and quadrupole couplings", "method": {"name": "r²SCAN", "program": "our DFT code", "known_error": "These runs use our DFT code's usual PAW data, as the ground state did."}, "notes": ["The gradients are for atoms at rest. Vzz is the tensor's principal value of largest size. A coupling is the size of eQVzz/h, for the isotope's tabulated quadrupole moment Q (Stone, IAEA, INDC(NDS)-0833, 2021). A site's number counts its element's sites in the structure's order.", "Spin–orbit coupling is left out, which can move the gradients at and beside Pt. In our tests it moved some heavy elements' by next to nothing, and Bi's in Bi₂Se₃ by over half.", "The gradients are those of the magnetic state, whose order, uneven filling of the orbitals or slight distortion can give a site a gradient or an asymmetry that the structure's symmetry forbids. Where it makes a site's atoms differ, the largest is given. An NQR line leaves out the hyperfine field of that order, which would split it.", "The remaining notes are on the crystal's structure and ground state.", "r²SCAN puts the magnetic metals Cr, Fe and Co too low in energy beside many of their compounds, so one that has been made can seem unstable, most of all where that element is among its competing phases.", "r²SCAN can give a metal moments that are too large, or that the real one lacks, and can choose the wrong order."], "caution": "Some of these results are doubtful; see the notes after them.", "values": {"sites": {"Fe1": {"Vzz_1e21_V_per_m2": -2.92, "asymmetry": 0.24}, "Fe2": {"Vzz_1e21_V_per_m2": 3.02, "asymmetry": 0.29}, "Ni1": {"Vzz_1e21_V_per_m2": -0.56, "asymmetry": 0.63, "isotope": "61Ni", "quadrupole_coupling_size_MHz": 2.18, "highest_NQR_line_MHz": 1.16}, "Ni2": {"Vzz_1e21_V_per_m2": 1.18, "asymmetry": 0.96, "isotope": "61Ni", "quadrupole_coupling_size_MHz": 4.62, "highest_NQR_line_MHz": 2.64}, "Pt1": {"Vzz_1e21_V_per_m2": 4.68, "asymmetry": 0.05, "Vzz_axis": "at 38° to its shortest bond (to Fe)"}, "Pt2": {"Vzz_1e21_V_per_m2": 4.19, "asymmetry": 0.07, "Vzz_axis": "at 90° to its shortest bond (to Fe)"}}}, "structure": {"cell": {"a": 8.249, "b": 3.75, "c": 5.249, "beta": 108.45}, "sites": [["Fe", "2a", 0, 0, 0], ["Fe", "2a", 0.3275, 0, 0.1832], ["Ni", "2a", 0.3334, 0, 0.6769], ["Ni", "2a", 0.6597, 0, 0.335], ["Pt", "2a", 0.6724, 0, 0.8501], ["Pt", "2a", 0.9905, 0, 0.4896]], "relaxed_in": "r²SCAN", "starting_structure": "a calculated one from the Alexandria database"}, "ground_state": {"method": "r²SCAN", "program": "our DFT code", "energy_above_hull_meV_per_atom": 65, "magnetic_order": "ferromagnetic"}, "notes_on_the_results": {"notes": ["At Pt2, a coarser mesh of k-points changes the gradient by 5%.", "By Löwdin's projections in our DFT code, Pt1's d orbitals hold 9.07 electrons, and dxy + dx²−y² − (dxz + dyz)/2 − dz² is 0.00, with z along the axis of Vzz; Pt2's d orbitals hold 9.08 electrons, and dxy + dx²−y² − (dxz + dyz)/2 − dz² is −0.01, with z along the axis of Vzz. These counts move charge from anions to cations, so they compare only between sites with like neighbours, and to about 0.03 electron. A positive imbalance makes Vzz more positive, but uneven p orbitals, which aren't counted, often outweigh it.", "The gradient at Pt1 and Pt2 is what is left of large parts that cancel.", "The gradient at Ni1 and Ni2 is less sure than the known error says. In our repeats of gradients over 0.3 × 10²¹ V/m² that passed our other checks, our DFT code's and VASP's sizes differed by over a quarter at 17 of 48 sites of Ni, against 4% of the sites of most other elements.", "At Fe1, Fe2, Ni1 and Ni2, a coarser mesh of k-points may change the gradient by up to a quarter, or by 0.04 × 10²¹ V/m² where it is small.", "We haven't compared a gradient at Pt1 and Pt2 with measurement, so the known error doesn't cover it.", "Where the asymmetry is near 1, Vzz's sign and axis say little."]}, "run_times": {"this_property": ["Our DFT code, r²SCAN single point with electric field gradients (6 atoms, 5,808 k-points, spin-polarised): 5.6 min on 16 vCPUs (Intel Xeon).", "Our DFT code, r²SCAN single point with electric field gradients on a coarser k-mesh as a check (6 atoms, 2,304 k-points, spin-polarised): 50 s on 16 vCPUs (Intel Xeon).", "Our DFT code, r²SCAN single point (6 atoms, 1,280 k-points, spin-polarised): 40 s on 16 vCPUs (AMD EPYC).", "Together these used 1.9 vCPU-hours."]}}